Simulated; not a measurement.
{"series": "Reductive elimination of H–X from Ta(NtBu)HX2, in the gas", "what_changes": "the ligand X", "about": "These values are gathered from the members' own records, and the series may have further members that aren't given here. A pair of members is compared in the methods that have both. The methods disagree on it if two put it in opposite orders, each by more than any stated margin, and it's otherwise too close to tell if one is within that margin. Signs are counted likewise. A percentage is null where the mean size is within the margin. Agreement between methods doesn't show that they're right.", "quantities": [{"quantity": "the reaction's enthalpy at 298 K, in kJ/mol", "methods_and_checks": ["Single points, in Gaussian bases, on PBE0-D3(BJ) structures, with shared vibrational and spin–orbit terms. CCSD(T) is in a triple-zeta basis, with MP2's correction to quadruple zeta. A member may never have been made. The check that follows covers only the members that are marked as within it. On 16 measured enthalpies of reductive elimination (of H2, CH4, SiH4 or a halogen, mostly from groups 13 and 14), ωB97M-V is off by a mean of 11 kJ/mol (3.7%), and passes the marks that were set beforehand."], "members": [{"member": "Ta(NtBu)H(NMe2)2 (X = NMe2, dimethylamido)", "ωB97M-V": 336.2, "PBE0-D3(BJ)": 337.4, "r²SCAN-D4": 344.7, "ωB97M(2)": 338.7, "CCSD(T)": 321.1}, {"member": "Ta(NtBu)H(NEtMe)2 (X = NEtMe, ethylmethylamido)", "ωB97M-V": 336.6, "PBE0-D3(BJ)": 337.4, "r²SCAN-D4": 343.3, "ωB97M(2)": 339.0, "CCSD(T)": 321.8}, {"member": "Ta(NtBu)H(NEt2)2 (X = NEt2, diethylamido)", "ωB97M-V": 337.1, "PBE0-D3(BJ)": 335.7, "r²SCAN-D4": 341.9, "ωB97M(2)": 339.4, "CCSD(T)": 322.1}], "agreement": {"margin": 4.0, "all methods": {"on_each_member's_sign": {"agree": 3, "disagree": 0}, "on_each_pair's_order": {"agree": 0, "disagree": 0, "too_close_to_tell": 3}}, "PBE0-D3(BJ) against ωB97M-V": {"on_each_member's_sign": {"agree": 3, "disagree": 0}, "on_each_pair's_order": {"agree": 0, "disagree": 0, "too_close_to_tell": 3}, "mean_difference": 0.2, "mean_absolute_difference_as_percent_of_the_mean_size": 0.3, "mean_absolute_difference_in_changes_between_members_as_percent_of_their_mean_size": null}, "r²SCAN-D4 against ωB97M-V": {"on_each_member's_sign": {"agree": 3, "disagree": 0}, "on_each_pair's_order": {"agree": 0, "disagree": 0, "too_close_to_tell": 3}, "mean_difference": 6.67, "mean_absolute_difference_as_percent_of_the_mean_size": 2.0, "mean_absolute_difference_in_changes_between_members_as_percent_of_their_mean_size": null}, "ωB97M(2) against ωB97M-V": {"on_each_member's_sign": {"agree": 3, "disagree": 0}, "on_each_pair's_order": {"agree": 0, "disagree": 0, "too_close_to_tell": 3}, "mean_difference": 2.4, "mean_absolute_difference_as_percent_of_the_mean_size": 0.7, "mean_absolute_difference_in_changes_between_members_as_percent_of_their_mean_size": null}, "CCSD(T) against ωB97M-V": {"on_each_member's_sign": {"agree": 3, "disagree": 0}, "on_each_pair's_order": {"agree": 0, "disagree": 0, "too_close_to_tell": 3}, "mean_difference": -15.0, "mean_absolute_difference_as_percent_of_the_mean_size": 4.4, "mean_absolute_difference_in_changes_between_members_as_percent_of_their_mean_size": null}}}, {"quantity": "the saddle point's enthalpy over the separate reactants at 298 K, in kJ/mol", "methods_and_checks": ["Single points, in Gaussian bases, on PBE0-D3(BJ) structures, with shared vibrational and spin–orbit terms. CCSD(T) is in a triple-zeta basis, with MP2's correction to quadruple zeta. A member may never have been made. The check that follows covers only the members that are marked as within it. A check on 9 measured activation energies (of β-hydride elimination from alkyls of B, Al and Ga, and of the decay of SiH4, Si2H6 and GeH4) missed its marks, as only 5 gave a saddle in PBE0. With ωB97M-V added for such saddles, 9 of the same cases give one, and ωB97M-V is off by a mean of 10 kJ/mol (6.3%), and most on Si2H6, whose saddle lies under its products. Its changes between like molecules are 83% off, and too few are clear for a verdict."], "members": [{"member": "Ta(NtBu)H(NMe2)2 (X = NMe2, dimethylamido)", "note": "In enthalpy the saddle lies below the separate products, so parting those takes more than this barrier.", "ωB97M-V": 248.4, "PBE0-D3(BJ)": 239.7, "r²SCAN-D4": 238.7, "ωB97M(2)": 240.0, "CCSD(T)": 232.2}, {"member": "Ta(NtBu)H(NEtMe)2 (X = NEtMe, ethylmethylamido)", "note": "In enthalpy the saddle lies below the separate products, so parting those takes more than this barrier.", "ωB97M-V": 246.4, "PBE0-D3(BJ)": 238.6, "r²SCAN-D4": 237.2, "ωB97M(2)": 238.5, "CCSD(T)": 231.4}, {"member": "Ta(NtBu)H(NEt2)2 (X = NEt2, diethylamido)", "note": "In enthalpy the saddle lies below the separate products, so parting those takes more than this barrier.", "ωB97M-V": 247.8, "PBE0-D3(BJ)": 238.8, "r²SCAN-D4": 239.1, "ωB97M(2)": 240.3, "CCSD(T)": 233.4}], "agreement": {"margin": 4.0, "all methods": {"on_each_member's_sign": {"agree": 3, "disagree": 0}, "on_each_pair's_order": {"agree": 0, "disagree": 0, "too_close_to_tell": 3}}, "PBE0-D3(BJ) against ωB97M-V": {"on_each_member's_sign": {"agree": 3, "disagree": 0}, "on_each_pair's_order": {"agree": 0, "disagree": 0, "too_close_to_tell": 3}, "mean_difference": -8.5, "mean_absolute_difference_as_percent_of_the_mean_size": 3.4, "mean_absolute_difference_in_changes_between_members_as_percent_of_their_mean_size": null}, "r²SCAN-D4 against ωB97M-V": {"on_each_member's_sign": {"agree": 3, "disagree": 0}, "on_each_pair's_order": {"agree": 0, "disagree": 0, "too_close_to_tell": 3}, "mean_difference": -9.2, "mean_absolute_difference_as_percent_of_the_mean_size": 3.7, "mean_absolute_difference_in_changes_between_members_as_percent_of_their_mean_size": null}, "ωB97M(2) against ωB97M-V": {"on_each_member's_sign": {"agree": 3, "disagree": 0}, "on_each_pair's_order": {"agree": 0, "disagree": 0, "too_close_to_tell": 3}, "mean_difference": -7.93, "mean_absolute_difference_as_percent_of_the_mean_size": 3.2, "mean_absolute_difference_in_changes_between_members_as_percent_of_their_mean_size": null}, "CCSD(T) against ωB97M-V": {"on_each_member's_sign": {"agree": 3, "disagree": 0}, "on_each_pair's_order": {"agree": 0, "disagree": 0, "too_close_to_tell": 3}, "mean_difference": -15.2, "mean_absolute_difference_as_percent_of_the_mean_size": 6.1, "mean_absolute_difference_in_changes_between_members_as_percent_of_their_mean_size": null}}}]}